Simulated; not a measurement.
{"formula": "Co2P3O10", "space_group": "C2/c", "property": "altermagnetism and spin splitting", "method": {"name": "r²SCAN+U (U = 2.3 eV on Co)", "program": "dft", "known_error": "Its classing of a given order agreed with a second analysis for all 137 antiferromagnets in our tests, and r²SCAN overstated the largest splitting by 40% in the one metal that we set against photoemission (Yang et al., arXiv:2405.12575)."}, "notes": ["These values belong to the calculated collinear order, which may well not be the real one, and another order would have others.", "The remaining notes are on the crystal's structure and ground state.", "In our tests on oxides, the gap in r²SCAN with a U missed measured ones by 0.5 eV on average, and was about as often too wide as too narrow.", "r²SCAN+U can choose the wrong magnetic order, or give one to a crystal that really has none."], "caution": "Some of these results are doubtful; see the notes after them.", "structure": {"cell": {"a": 13.455, "b": 7.894, "c": 9.384, "beta": 114.44}, "sites": [["Co", "8f", 0.2634, -0.0451, 0.0111], ["P", "4e", 0, 0.5725, 0.25], ["P", "8f", 0.1856, 0.2322, 0.7511], ["O", "8f", 0.0623, 0.3035, 0.6816], ["O", "8f", 0.0786, 0.472, 0.3846], ["O", "8f", 0.1827, 0.0555, 0.8118], ["O", "8f", 0.2127, 0.2292, 0.6071], ["O", "8f", 0.242, 0.1483, 0.125]], "relaxed_in": "r²SCAN+U (U = 2.3 eV on Co)", "starting_structure": "a calculated one from the Materials Project"}, "values": {"is_altermagnet": true, "largest_spin_moment_within_a_sphere_μB": 2.76, "wave_type": "d", "mean_splitting_in_the_top_1_eV_of_filled_states_eV": 0.017, "mean_splitting_in_the_bottom_1_eV_of_empty_states_eV": 0.011, "largest_splitting_in_those_filled_states_eV": 0.084, "is_clearly_below_other_sorts_of_order": false, "best_other_order_less_best_altermagnet_meV_per_magnetic_atom": 0.0}, "ground_state": {"method": "r²SCAN+U", "program": "dft", "energy_above_hull_meV_per_atom": 53, "magnetic_order": "antiferromagnetic"}, "notes_on_the_results": {"notes": ["In the calculated order, spins are parallel out to 4.67 Å, and opposed in all of the Co–Co pairs at 4.75 Å and in all at 6.09 Å. The real crystal's pattern can be another.", "It is an altermagnet, of d-wave type. No translation or inversion takes one spin's atoms to the other's, but a twofold rotation does. So the two spins' bands are split, with a sign that changes across two surfaces through Γ. Of the orders that were searched, the best that isn't an altermagnet lies within 1 meV per Co of it, which is too close to rank. That compares the best order of each sort on the structure and k-points of the search's rougher runs, and so leaves out what each gains by relaxing. An order that alternates from cell to cell is no altermagnet. For each of the 5 distinct ways to double the cell, the one that is most like this order was also run, with no atom moved from this order's own relaxed structure. The lowest of those, which alternates across the (100) planes, lies within 1 meV per Co of it, which is too close to rank. The energy that is given for the best other order counts the lowest of the doubled cells too.", "The splittings leave out spin–orbit coupling, and are between each band and the same band of the other spin at its k-point. A mean splitting is over a mesh of 251 k-points that is skewed to keep off the planes where symmetry allows no splitting. The largest splitting found in the top 1 eV of the filled states is 0.084 eV, between −1.08 and −0.99 eV from the valence top, at a point near k = (0.36, 0.36, 0.17). Bands are paired in order of energy, which understates a splitting where they cross. Here k is in the reciprocal axes of the conventional cell.", "The remaining notes are on the crystal's structure and ground state.", "The crystal's relaxation moved far from the starting structure.", "Another structure of this formula, one from the Materials Project in space group P2_1/m, lies 26 meV per atom below the crystal."]}, "run_times": {"this_property": ["r²SCAN+U single point with band energies (30 atoms, 84 k-points, bands at 125 k-points, spin-polarised): 67 s on 16 vCPUs (AMD EPYC).", "r²SCAN+U single point, 6 runs (spin-polarised): from 30 s (30 atoms, 4×4×4 k-mesh) to 95 s (60 atoms, 32 k-points) on 16 vCPUs, summing to 6.1 min.", "Together these used 1.9 vCPU-hours."]}}